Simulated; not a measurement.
{"formula": "Ca2Cu3AgSn4", "space_group": "P-4m2", "property": "relaxed structure and formation energy", "method": {"name": "r²SCAN", "program": "dft", "known_error": "On alloys and other crystals with few anions or none in our tests, it missed measured formation enthalpies by 0.05 eV per atom and volumes by 1.5% on average. Its competing phases and elements may have used any of our builds. Put on one zero, their energies agreed within 0.13 meV per atom in nine of ten, but about one magnetic run in fifty ended in another state."}, "notes": ["A learned potential took the relaxation's first steps, and DFT finished it. No distortion of lower symmetry was looked for, except any that an order of spins or orbitals brings, so the crystal may be unstable against one.", "The values with spin–orbit coupling rest on a further run, with no atom moved. All the others leave it out.", "The hull is built from a list of measured and predicted phases of these elements, in the same method. Most of those were relaxed by a learned potential and then loosely by DFT, which in a few left the potential's cell as it was.", "In our tests the cohesive energies of 22 transition metals missed by 0.4 eV per atom on average, and a compound carries its elements' errors in proportion.", "The states at the Fermi level are averaged over about 0.1 eV.", "A label such as Cu1 counts that element's sites, in the structure's order.", "The formation energy is relative to fcc Ca, fcc Cu, fcc Ag and grey Sn.", "Our list of phases has no other structure of this formula, so none was compared.", "r²SCAN puts grey tin, the reference for Sn, about 0.1 eV per atom too far below white tin, the metal (against the real difference in Mehl et al., arXiv:2010.07168). So a metal's formation energy can be about 0.1 eV too high for each Sn atom, as our fit to measured intermetallics also finds, with a wide scatter. That changes its energy above the hull only where elemental Sn is a competing phase."], "structure": {"cell": {"a": 4.457, "c": 10.974}, "sites": [["Ca", "2g", 0, 0.5, 0.2424], ["Cu", "1a", 0, 0, 0], ["Cu", "2g", 0, 0.5, 0.6326], ["Ag", "1b", 0.5, 0.5, 0], ["Sn", "1c", 0.5, 0.5, 0.5], ["Sn", "1d", 0, 0, 0.5], ["Sn", "2g", 0, 0.5, 0.8622]], "relaxed_in": "r²SCAN", "before_relaxation": {"source": "a calculated one from the Alexandria database", "space_group": "P-4m2", "cell": {"a": 4.485, "c": 11.175}, "sites": [["Ca", "2g", 0, 0.5, 0.2451], ["Cu", "1a", 0, 0, 0], ["Cu", "2g", 0, 0.5, 0.6329], ["Ag", "1b", 0.5, 0.5, 0], ["Sn", "1c", 0.5, 0.5, 0.5], ["Sn", "1d", 0, 0, 0.5], ["Sn", "2g", 0, 0.5, 0.8603]]}}, "values": {"formation_energy_eV_per_atom": -0.296, "energy_above_hull_meV_per_atom": 42, "cohesive_energy_eV_per_atom": 3.47, "band_gap_eV": 0.0, "states_at_fermi_level_per_eV_per_atom": 0.36, "unenhanced_sommerfeld_coefficient_mJ_per_K2_per_mol_of_atoms": 0.85, "density_g_per_cm3": 6.5, "volume_Å3_per_atom": 21.8, "magnetic_order": "none", "formation_energy_with_spin_orbit_eV_per_atom": -0.296, "band_gap_with_spin_orbit_eV": 0.0, "states_at_fermi_level_with_spin_orbit_per_eV_per_atom": 0.36, "dimensions_of_bonding": 3, "is_polar": false, "nearest_neighbours_Å": {"Cu–Sn": 2.52, "Ag–Sn": 2.69, "Ca–Sn": 3.35}, "neighbours": {"Ca": "8 Sn (4 at 3.35 and 4 at 3.60 Å), 6 Cu (4 at 3.44 and 2 at 3.47 Å) and 2 Ag at 3.47 Å [1 more Sn at 4.17 Å]", "Cu1": "4 Sn at 2.69 Å, 4 Ag at 3.15 Å and 4 Ca at 3.47 Å", "Cu2": "5 Sn (1 at 2.52 and 4 at 2.66 Å) and 4 Ca at 3.44 Å", "Ag": "4 Sn at 2.69 Å, 4 Cu at 3.15 Å and 4 Ca at 3.47 Å", "Sn1 and Sn2": "4 Cu at 2.66 Å, 4 Sn at 3.15 Å and 4 Ca at 3.60 Å [distorted cuboctahedron]", "Sn3": "3 Cu (1 at 2.52 and 2 at 2.69 Å), 2 Ag at 2.69 Å and 4 Ca at 3.35 Å"}, "lowest_mixture_of_other_formulas": [{"formula": "CaCu2Sn2", "space_group": "C2/m", "share_of_atoms": 0.5, "formation_energy_eV_per_atom": -0.338, "structure_is_from": "the Materials Project"}, {"formula": "CaAgSn", "space_group": "P-6m2", "share_of_atoms": 0.3, "formation_energy_eV_per_atom": -0.564, "structure_is_by_analogy": true}, {"formula": "Cu", "share_of_atoms": 0.1}, {"formula": "Sn", "share_of_atoms": 0.1}], "energy_above_that_mixture_meV_per_atom": 42}, "notes_on_the_results": {"notes": ["No lower state came from starting with parallel spins."]}, "run_times": {"relaxation_and_ground_state": ["The learned potential PET-MAD, first guess at the structure, which DFT may not use (10 atoms): 21 s on 4 vCPUs (AMD EPYC).", "r²SCAN single point, 5 runs (10 atoms): from 12 s (144 k-points, light settings) to 28 s (384 k-points) on 4 vCPUs (AMD EPYC), summing to 1.7 min.", "r²SCAN relaxation (10 atoms, 196 k-points, 6 steps): 14 s on 16 vCPUs (AMD EPYC).", "r²SCAN single point with band energies (10 atoms, 196 k-points, bands at 121 k-points): 15 s on 16 vCPUs (AMD EPYC).", "r²SCAN single point with density of states (10 atoms, 147 k-points, 1,176-point k-mesh for the density of states): 16 s on 16 vCPUs (AMD EPYC).", "r²SCAN+SOC single point with density of states (10 atoms, 147 k-points, 1,176-point k-mesh for the density of states): 48 s on 16 vCPUs (AMD EPYC).", "Together these used 33 vCPU-minutes."]}}